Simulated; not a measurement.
{"formula": "C3H5N", "space_group": "Pnma", "property": "orbital make-up of the electronic states", "method": {"name": "r²SCAN+rVV10, with Löwdin's projections of the states", "program": "our DFT code", "known_error": "In our tests on 61 crystals, our DFT code and VASP agreed within 0.05 eV on a centre and 1 point on a share nine times in ten, but another choice of orbitals often changes a share by 10 to 60% of itself, and typically moves a centre by 0.1 eV, or by 0.3 for an early metal's d and 0.7 for a metal's p."}, "notes": ["Our DFT code projects the states on free atoms' orbitals, made orthogonal by Löwdin's method, and our own script averages over energy, so counts and shares are approximate.", "A shell's centre is the mean energy of the middle 80% of its filled states, over all its element's atoms, and its marks are the means around their 10% and 90% points. Its count includes its share of the bonds, so a formally empty shell has one too.", "What a shell has below the lowest energy that is counted, as in the 2s bands of N, O and F, is left out, so its count can be short.", "Energies are from the valence-band top, and states are counted down to −12 eV. A shell may have gaps between its marks, so its centre is a mean and needn't be a level. Weight in a distant band can pull a mark far out, and the centre too.", "The shares of the highest filled and the lowest empty state are means over any states that are degenerate with them. Those within 0.3 eV can differ, since a flatter band nearby can outweigh that state.", "The rest of the states lies in shells that aren't named, such as most elements' outer s, or in no orbital, as between the atoms.", "The remaining notes are on the crystal's structure and ground state.", "In a crystal of molecules, the gap in r²SCAN+rVV10 was typically 35 to 45% narrower than by G₀W₀ in our tests."], "values": {"filled_shells": {"C 2p": {"electrons_per_atom": 2.9, "centre_eV": -2.95, "lower_mark_eV": -6.5, "upper_mark_eV": -0.6}, "H 1s": {"electrons_per_atom": 0.7, "centre_eV": -3.47, "lower_mark_eV": -9.1, "upper_mark_eV": -0.8}, "N 2p": {"electrons_per_atom": 3.5, "centre_eV": -1.18, "lower_mark_eV": -2.7, "upper_mark_eV": -0.4}}, "shares_within_0.3_eV_of_the_valence_band_top_percent": {"N 2p": 42, "C 2p": 40, "H 1s": 16, "the rest": 1}, "shares_within_0.3_eV_of_the_conduction_band_bottom_percent": {"C 2p": 37, "N 2p": 27, "H 1s": 15, "the rest": 21}, "shares_of_the_highest_filled_state_percent": {"N 2p": 42, "C 2p": 41, "H 1s": 17}, "shares_of_the_lowest_empty_state_percent": {"C 2p": 29, "H 1s": 23, "N 2p": 22, "the rest": 27}}, "structure": {"cell": {"a": 7.252, "b": 6.33, "c": 7.159}, "sites": [["C", "4c", 0.1131, 0.25, 0.1514], ["C", "4c", 0.2239, 0.25, 0.8223], ["C", "4c", 0.2772, 0.25, 0.0173], ["H", "4c", 0.1642, 0.25, 0.2947], ["H", "8d", 0.0276, 0.11, 0.1318], ["H", "8d", 0.1365, 0.6108, 0.5403], ["N", "4c", 0.1806, 0.25, 0.667]], "relaxed_in": "r²SCAN+rVV10", "starting_structure": "a measured one from the Crystallography Open Database"}, "ground_state": {"method": "r²SCAN+rVV10", "program": "our DFT code", "energy_above_hull_meV_per_atom": 175, "magnetic_order": "none"}, "notes_on_the_results": {"notes": ["The remaining notes are on the crystal's structure and ground state.", "Its volume ends 9% smaller than in the measured structure from which it began. The calculation leaves out thermal and zero-point expansion."]}, "run_times": {"this_property": ["Our DFT code, r²SCAN+rVV10 single point with density of states (36 atoms, 4×4×4 k-mesh, 576-point k-mesh for the density of states): 23 s on 16 vCPUs (AMD EPYC)."]}}